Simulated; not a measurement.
{"material": "amorphous Sn₅₈In₄₂ oxide", "nominal_atomic_percent": {"In": 15.05, "O": 64.16, "Sn": 20.79}, "how_its_cells_were_made": "The learned potential PET-MAD-S 1.6 cooled 6 melts of about 101 atoms (starting temperature 3300 to 4000 K) at 73 to 250 K/ps, with its pressure corrected to DFT's, to 45% of their starting temperature, and then to 300 K in a few ps. VASP, in r²SCAN+rVV10 without spin, then relaxed each glass's atoms and volume at 0 K. Springs kept the hot anions from pairing. So fast a quench leaves more disorder than a real glass has, and the composition may really crystallise or unmix.", "cell": "Number 5 of 6. One cell's values scatter about the glass's.", "atoms_in_the_cell": {"In": 16, "O": 66, "Sn": 21}, "structure": {"method": "A learned potential's quench, last relaxed in r²SCAN+rVV10 by our DFT code.", "cubic_cell_side_angstrom": 11.077, "positions_angstrom": {"In": [[3.54, 2.81, 0.72], [1.49, 8.4, 5.52], [3.33, 8.37, 0.59], [8.64, 3.17, 4.13], [4.61, 7.88, 8.45], [8.27, 6.9, 8.32], [6.54, 10.0, 7.42], [6.97, 9.19, 10.79], [6.46, 9.63, 3.05], [8.6, 10.95, 5.22], [1.1, 11.01, 0.88], [2.65, 3.61, 4.04], [3.49, 2.35, 7.34], [4.06, 10.17, 5.48], [4.13, 5.78, 6.03], [9.06, 5.7, 1.72]], "O": [[9.89, 1.14, 1.64], [1.53, 2.77, 7.76], [8.86, 8.08, 1.35], [8.61, 10.5, 7.33], [7.46, 7.26, 10.27], [6.89, 2.58, 5.5], [5.15, 4.25, 0.78], [5.12, 8.35, 1.83], [1.21, 9.05, 7.53], [8.12, 2.31, 8.07], [5.03, 6.16, 9.74], [2.53, 7.73, 9.75], [10.07, 3.98, 2.68], [3.47, 3.91, 5.88], [1.15, 2.5, 4.97], [3.02, 10.39, 0.45], [2.87, 0.56, 8.76], [4.41, 9.68, 7.44], [9.1, 6.52, 3.7], [3.03, 6.14, 0.73], [9.69, 1.68, 5.2], [4.07, 1.19, 5.72], [3.51, 7.75, 5.25], [5.16, 3.08, 8.22], [8.94, 6.79, 6.3], [1.43, 1.92, 0.1], [0.77, 6.61, 6.55], [4.63, 2.75, 3.23], [10.38, 3.72, 8.32], [2.12, 10.2, 4.76], [6.6, 7.96, 7.67], [8.86, 9.89, 10.19], [4.89, 1.43, 0.13], [3.27, 6.38, 7.81], [9.93, 4.21, 5.63], [7.43, 3.04, 2.24], [4.31, 5.43, 3.61], [10.57, 1.07, 9.03], [4.9, 9.07, 10.23], [7.01, 10.56, 1.24], [0.6, 9.85, 10.16], [0.13, 7.73, 4.17], [1.16, 5.43, 9.37], [7.22, 4.77, 4.13], [1.29, 5.38, 4.01], [8.18, 1.8, 10.6], [6.83, 6.01, 1.85], [6.48, 10.93, 9.3], [7.68, 4.85, 8.57], [6.44, 10.79, 5.55], [10.4, 10.35, 4.21], [1.25, 1.18, 2.64], [10.56, 3.61, 10.94], [8.2, 9.11, 4.07], [10.98, 6.5, 1.14], [2.47, 7.78, 2.57], [6.18, 5.52, 6.4], [2.95, 3.66, 9.95], [1.97, 3.84, 1.95], [10.21, 7.47, 9.25], [8.22, 4.72, 0.02], [0.49, 0.58, 6.61], [6.0, 7.77, 4.39], [7.46, 0.8, 3.48], [0.06, 9.34, 1.58], [4.78, 10.73, 3.57]], "Sn": [[8.59, 0.5, 9.04], [3.11, 5.64, 9.85], [1.54, 5.99, 2.1], [6.72, 3.63, 7.21], [6.45, 5.64, 10.99], [10.89, 2.63, 6.61], [1.0, 7.23, 8.45], [10.23, 8.6, 10.97], [0.93, 3.33, 9.57], [4.34, 11.05, 10.06], [7.42, 6.55, 5.01], [0.96, 10.87, 8.42], [5.64, 1.36, 4.43], [9.88, 8.71, 3.06], [10.61, 5.98, 5.07], [5.89, 4.34, 2.67], [0.12, 2.69, 1.63], [8.86, 3.51, 9.65], [4.29, 7.4, 3.37], [7.91, 1.26, 1.47], [0.77, 0.58, 4.52]]}}, "density": {"method": "The volume that VASP's r²SCAN+rVV10 gave after the learned potential's quench.", "known_error": "It was 4% from the measured density (root mean square) in 45 oxide glasses and dense films.", "g_per_cm3": 6.58}, "thermal_conductivity": {"method": "Calculated by the harmonic theory of Allen and Feldman, in r²SCAN+rVV10 without spin, by our plane-wave PAW DFT code. That relaxed the cell's atoms again at its volume, to 0.003 eV/Å, and found its force constants by perturbation theory, at 500 eV and Γ. They were interpolated to 4×4×4 wavevectors, with the long-ranged forces of the Born charges. A mode's diffusivity sums its couplings to the others by the heat flux, and we gave that sum's delta function a Gaussian's standard deviation of 0.99 meV, which is four spacings of the lower half of the modes. The modes have Bose–Einstein statistics, and the structure is frozen at every temperature. Anharmonicity, the long free paths of sound waves, any electrons' heat and a film's interfaces are left out.", "known_error": "It usually reads low, and it failed its check on films. For about 55 bulk oxide glasses at room temperature, it gave a median 0.8 of the measured value, and 0.65 to 1.1 for eight in ten. About a quarter of those were measured as diffusivities, which we multiplied by our own heat capacities. For 19 oxide and nitride films the median was 0.8 too, but that range was 0.5 to 1.6, and it predicted the changes between one laboratory's films no better than assuming none. In–Zn and In–Ga–Zn oxides read 0.45 to 0.75, and no oxide of Hf or Zr could be checked. Other temperatures are nearly unchecked, and the cold values can be much lower still, as Si₃N₄'s was at 100 K.", "at_300_k_w_per_m_k": 0.774, "along_x_y_and_z_at_300_k_w_per_m_k": [0.729, 0.788, 0.804], "by_temperature_w_per_m_k": {"100 K": 0.441, "150 K": 0.573, "200 K": 0.664, "250 K": 0.729, "300 K": 0.774, "400 K": 0.829, "500 K": 0.859, "600 K": 0.877}}, "dielectric_response": {"method": "Perturbation theory in r²SCAN+rVV10 by our DFT code, on a shifted 2×2×2 mesh, with the ions' part from the harmonic modes at Γ. One soft mode can dominate that part in a cell.", "known_error": "These weren't themselves checked against measurements. In 356 oxide cells both constants were a median 2% above those of a method in VASP, whose static constant erred by about 25% against measured oxides. That one was 1.6 to 1.8 times too high for five of nine films with much La or Zr, and only 0.4 to 0.6 of the four highest measured constants, those of Nb₂O₅, SrTa₂O₆, LaLuO₃ and a bismuth borate.", "electronic_dielectric_constant": 4.38, "static_dielectric_constant": 16.0, "mean_born_charges_e": {"In": 3.32, "O": -2.09, "Sn": 4.06}}, "notes_on_the_results": {"remarks": ["2 of the 6 melts showed Bragg peaks at first, and ended amorphous only when cooled again, faster."]}, "run_times": ["r²SCAN+rVV10 relaxation, perturbation theory with a field and Allen–Feldman sums in our DFT code (103 atoms): 791 s on 16 vCPUs (AMD EPYC)."]}